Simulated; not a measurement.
{"formula": "Sc2MnGa8", "space_group": "P4/mmm", "property": "altermagnetism and spin splitting", "method": {"name": "r²SCAN", "program": "dft", "known_error": "Its classing of a given order agreed with a second analysis for all 137 antiferromagnets in our tests, so it is as sure as the calculated order and structure."}, "notes": ["The remaining notes are on the crystal's structure and ground state.", "r²SCAN can give a metal moments that are too large, or that the real one lacks, and can choose the wrong order."], "structure": {"cell": {"a": 4.085, "c": 11.018}, "sites": [["Sc", "2g", 0, 0, 0.3165], ["Mn", "1a", 0, 0, 0], ["Ga", "2e", 0, 0.5, 0.5], ["Ga", "2h", 0.5, 0.5, 0.3113], ["Ga", "4i", 0, 0.5, 0.1322]], "relaxed_in": "r²SCAN", "starting_structure": "a calculated one, made by putting other elements into a structure from the Materials Project or the Crystallography Open Database and relaxing it with the learned potential PET-OMat"}, "values": {"is_altermagnet": false, "largest_spin_moment_within_a_sphere_μB": 2.88}, "ground_state": {"method": "r²SCAN", "program": "dft", "energy_above_hull_meV_per_atom": 8, "magnetic_order": "antiferromagnetic"}, "notes_on_the_results": {"notes": ["In the calculated order, spins are parallel out to 9.14 Å, and opposed in all of the Mn–Mn pairs at 11.02 Å and in none at 11.56 Å. The real crystal's pattern can be another.", "It isn't an altermagnet, since a translation takes one spin's atoms to the other's, which makes the two spins' bands the same at every k-point. None of the orders that were searched is one."]}}